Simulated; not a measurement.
{"formula": "Zr3MnIr2", "space_group": "Cmmm", "property": "Bader charges", "method": {"name": "r²SCAN, with Bader's analysis of the density", "program": "our DFT code", "known_error": "In our tests on over 100 crystals, our DFT code's and VASP's mean charges of an element differed by 0.01 e in the median, and by about 0.3 e at most, in perchlorates, where our DFT code's match a calculation with all the electrons."}, "notes": ["Sites are numbered by element in the order of the structure's list, and are given only where an element's atoms differ by 0.05 e or more.", "A Bader charge is not an oxidation state: in a salt it's usually smaller, and in an alloy it also counts how the atoms share the space.", "Our own script averages the atoms' charges, and gives any maximum of the density on a bond between two like atoms of a non-metal or metalloid to those atoms.", "Electrons between the atoms, as in an electride, count as an atom's unless the density has a maximum there.", "The values leave out spin–orbit coupling.", "The remaining notes are on the crystal's structure and ground state.", "r²SCAN can give a metal moments that are too large, or that the real one lacks, and can choose the wrong order."], "values": {"mean_charges_e": {"Zr": 1.5, "Mn": -0.6, "Ir": -1.96}, "charges_of_unlike_sites_e": {"Zr1": 1.58, "Zr2": 1.46, "Ir1": -2.34, "Ir2": -1.63, "Ir3": -1.93}, "mean_basin_volumes_Å3": {"Zr": 13.8, "Mn": 17.4, "Ir": 24.5}}, "structure": {"cell": {"a": 4.61, "b": 13.994, "c": 6.686}, "sites": [["Zr", "4k", 0, 0, 0.2497], ["Zr", "8n", 0, 0.3348, 0.2539], ["Mn", "4i", 0, 0.1789, 0], ["Ir", "2b", 0.5, 0, 0], ["Ir", "2c", 0.5, 0, 0.5], ["Ir", "4j", 0, 0.1641, 0.5]], "relaxed_in": "r²SCAN", "starting_structure": "a calculated one from the Alexandria database"}, "ground_state": {"method": "r²SCAN", "program": "our DFT code", "energy_above_hull_meV_per_atom": 113, "magnetic_order": "ferromagnetic"}, "run_times": {"this_property": ["Our DFT code, r²SCAN single point with Bader charges (12 atoms, 432 k-points, spin-polarised): 67 s on 16 vCPUs (Intel Xeon)."]}}